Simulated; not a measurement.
{"formula": "K3VO3Se", "space_group": "P2_1/m", "property": "relaxed structure and formation energy", "method": {"name": "r²SCAN", "program": "dft", "known_error": "On oxides and halides in our tests, it missed measured formation enthalpies by 0.07 eV per atom and volumes by 1% on average. Its competing phases and elements may have used any of our builds. Put on one zero, their energies agreed within 0.13 meV per atom in nine of ten, but about one magnetic run in fifty ended in another state."}, "notes": ["The hull is built from a list of measured and predicted phases of these elements, in the same method. Most of those were relaxed by a learned potential and then loosely by DFT, which in a few left the potential's cell as it was.", "In our tests the cohesive energies of 22 transition metals missed by 0.4 eV per atom on average, and a compound carries its elements' errors in proportion.", "A label such as K1 counts that element's sites, in the structure's order.", "The formation energy is relative to bcc K, bcc V, O₂ molecules and trigonal Se.", "Our list of phases has no other structure of this formula, so none was compared.", "In a chromate or an alkali metal's vanadate, the gap in r²SCAN can be too wide, as four were by 15 to 23% in our tests."], "values": {"formation_energy_eV_per_atom": -2.147, "energy_above_hull_meV_per_atom": 0, "cohesive_energy_eV_per_atom": 4.43, "band_gap_eV": 3.09, "gap_is_direct": false, "least_direct_gap_eV": 3.13, "density_g_per_cm3": 2.79, "volume_Å3_per_atom": 22.0, "magnetic_order": "none", "dimensions_of_bonding": 3, "is_polar": false, "nearest_neighbours_Å": {"V–O": 1.68, "V–Se": 2.38, "K–O": 2.67}, "neighbours": {"K1": "4 O (2 at 2.75 and 2 at 2.88 Å), 1 V at 3.35 Å and 3 Se (1 at 3.35 and 2 at 3.50 Å)", "K2": "5 O (1 at 2.80, 2 at 2.82 and 2 at 2.96 Å) and 1 Se at 3.30 Å", "K3": "3 O at 2.67 Å and 3 Se (1 at 3.38 and 2 at 3.52 Å)", "V": "3 O (2 at 1.68 and 1 at 1.69 Å) and 1 Se at 2.38 Å [VO₃Se tetrahedron]", "O1 and O2": "1 V at 1.68 to 1.69 Å and 4 K at 2.67 to 2.96 Å", "Se": "1 V at 2.38 Å and 7 K at 3.30 to 3.52 Å"}, "shortest_distances_of_other_pairs_Å": {"K–K": 3.76}, "lowest_mixture_of_other_formulas": [{"formula": "K4V2O7", "space_group": "C2/m", "share_of_atoms": 0.696, "formation_energy_eV_per_atom": -2.468, "structure_is_from": "the Materials Project"}, {"formula": "K2Se", "space_group": "Fm-3m", "share_of_atoms": 0.161, "formation_energy_eV_per_atom": -1.299, "structure_is_from": "the Materials Project"}, {"formula": "K3VSe4", "space_group": "Pnma", "share_of_atoms": 0.143, "formation_energy_eV_per_atom": -1.268, "structure_is_from": "Alexandria"}], "energy_above_that_mixture_meV_per_atom": -38}, "structure": {"cell": {"a": 6.875, "b": 5.905, "c": 8.976, "beta": 105}, "sites": [["K", "2e", 0.1852, 0.25, 0.0313], ["K", "2e", 0.2792, 0.25, 0.4813], ["K", "2e", 0.7385, 0.25, 0.2315], ["V", "2e", 0.8056, 0.25, 0.7104], ["O", "2e", 0.6964, 0.25, 0.5187], ["O", "4f", 0.0531, 0.5163, 0.2359], ["Se", "2e", 0.549, 0.25, 0.844]], "relaxed_in": "r²SCAN", "before_relaxation": {"source": "a calculated one from the Open Quantum Materials Database", "space_group": "P2_1/m", "cell": {"a": 6.62, "b": 5.899, "c": 8.873, "beta": 103.03}, "sites": [["K", "2e", 0.1786, 0.25, 0.034], ["K", "2e", 0.2496, 0.25, 0.5006], ["K", "2e", 0.7177, 0.25, 0.2259], ["V", "2e", 0.8087, 0.25, 0.7051], ["O", "2e", 0.6928, 0.25, 0.5118], ["O", "4f", 0.042, 0.5129, 0.2445], ["Se", "2e", 0.5506, 0.25, 0.8515]]}}, "notes_on_the_results": {"notes": ["DFT reaches this structure both by itself and after a learned potential has taken the relaxation's first steps. No distortion of lower symmetry was looked for, except any that an order of spins or orbitals brings, so the crystal may be unstable against one.", "No moments survive from a start with parallel spins.", "The band gap is indirect, from the zone-boundary point k = (0.5, 0, −0.5) to Γ. The least direct gap lies at Γ. Here k is in the reciprocal axes of the conventional cell."]}, "run_times": {"relaxation_and_ground_state": ["The learned potential PET-OMat, first guess at the structure, which DFT may not use (16 atoms): 8 s on 4 vCPUs (AMD EPYC).", "r²SCAN single point, 2 runs (16 atoms, 36 k-points, spin-polarised): 30 to 39 s each on 4 vCPUs (Intel Xeon).", "r²SCAN single point (16 atoms, 120 k-points): 11 s on 16 vCPUs (Intel Xeon).", "r²SCAN relaxation (16 atoms, 36 k-points, 6 steps): 18 s on 16 vCPUs (Intel Xeon).", "r²SCAN relaxation (16 atoms, 18 k-points, 6 steps): 26 s on 4 vCPUs (Intel Xeon).", "r²SCAN single point with band energies, 2 runs (16 atoms, 36 k-points): 7 s (bands at 39 k-points) and 17 s (bands at 76 k-points) on 16 vCPUs.", "r²SCAN single point with band energies (16 atoms, 36 k-points, bands at 19 k-points): 27 s on 4 vCPUs (Intel Xeon).", "Together these used 23 vCPU-minutes."]}}